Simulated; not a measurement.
{"formula": "ZnSeO3", "space_group": "C2/m", "property": "electric field gradients and quadrupole couplings", "method": {"name": "r²SCAN+rVV10", "program": "dft", "known_error": "In our tests on 74 crystals, 83 quadrupole couplings of various elements lay typically 10% from the measured ones, and within 25% four times in five, though small ones can be far off."}, "notes": ["The gradients are for atoms at rest. Vzz is the tensor's principal value of largest size. A coupling is the size of eQVzz/h, for the isotope's tabulated quadrupole moment Q (Stone, IAEA, INDC(NDS)-0833, 2021). A site's number counts its element's sites in the structure's order.", "The remaining notes are on the crystal's structure and ground state.", "The gap in r²SCAN+rVV10 is typically 20 to 30% too narrow, by our tests."], "caution": "The crystal's structure or ground state is in some doubt; see the notes after the results.", "structure": {"cell": {"a": 4.991, "b": 8.565, "c": 6.724, "beta": 109.39}, "sites": [["Zn", "4g", 0, 0.1675, 0], ["Se", "4i", 0.3646, 0, 0.7006], ["O", "4i", 0.1041, 0, 0.8149], ["O", "8j", 0.0725, 0.3422, 0.8106]], "relaxed_in": "r²SCAN+rVV10", "starting_structure": "a calculated one from the Alexandria database"}, "values": {"sites": {"Zn": {"Vzz_1e21_V_per_m2": -1.14, "asymmetry": 0.45, "Vzz_axis": "at 50° to its shortest bond (to O)", "isotope": "67Zn", "quadrupole_coupling_size_MHz": 3.35, "highest_NQR_line_MHz": 0.97}, "Se": {"Vzz_1e21_V_per_m2": -36.0, "asymmetry": 0.01}, "O1": {"Vzz_1e21_V_per_m2": 14.9, "asymmetry": 0.36, "isotope": "17O", "quadrupole_coupling_size_MHz": 9.25, "highest_NQR_line_MHz": 2.71}, "O2": {"Vzz_1e21_V_per_m2": 14.8, "asymmetry": 0.34, "isotope": "17O", "quadrupole_coupling_size_MHz": 9.15, "highest_NQR_line_MHz": 2.69}}}, "ground_state": {"method": "r²SCAN+rVV10", "program": "dft", "energy_above_hull_meV_per_atom": 52, "magnetic_order": "none"}, "notes_on_the_results": {"notes": ["The remaining notes are on the crystal's structure and ground state.", "The crystal lies 52 meV per atom above another structure of this formula, a measured one (COD 9017370) in space group Pbca."]}, "run_times": {"this_property": ["r²SCAN+rVV10 single point with electric field gradients (10 atoms, 288 k-points): 16 s on 4 vCPUs (AMD EPYC)."]}}